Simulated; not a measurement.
{"formula": "RbEu(SeO4)2", "space_group": "C2/m", "property": "relaxed structure and formation energy", "method": {"name": "r²SCAN", "program": "dft", "known_error": "On oxides and halides in our tests, it missed measured formation enthalpies by 0.07 eV per atom and volumes by 1% on average. Its competing phases and elements may have used any of our builds. Put on one zero, their energies agreed within 0.13 meV per atom in nine of ten, but about one magnetic run in fifty ended in another state."}, "notes": ["A learned potential took the relaxation's first steps, and DFT finished it. No distortion of lower symmetry was looked for, except any that an order of spins or orbitals brings, so the crystal may be unstable against one.", "The hull is built from a list of measured and predicted phases of these elements, in the same method. Most of those were relaxed by a learned potential and then loosely by DFT, which in a few left the potential's cell as it was.", "A label such as O1 counts that element's sites, in the structure's order.", "Our list of phases has no other structure of this formula, so none was compared.", "r²SCAN puts Eu's filled 4f levels too high, which narrows the gap of a compound of divalent Eu or closes it, and its volume can be 5% too small. It also binds trivalent Eu too weakly, by about 0.6 eV for each Eu atom beyond its usual error, in our test against measurement.", "Beside the open 4f shell of trivalent Ce, Eu or Yb, the gap in r²SCAN usually opens at the 4f levels, and was 4 to 8 times too narrow in our tests on five oxides.", "r²SCAN can choose the wrong magnetic order, or give one to a crystal that really has none."], "caution": "Some of these results are doubtful; see the notes after them.", "values": {"formation_energy_eV_per_atom": -1.534, "energy_above_hull_meV_per_atom": 0, "cohesive_energy_eV_per_atom": 4.09, "band_gap_eV": 0.7, "gap_is_direct": false, "least_direct_gap_eV": 0.75, "density_g_per_cm3": 3.89, "volume_Å3_per_atom": 18.63, "magnetic_order": "ferromagnetic", "kind_of_order_is_decided_in_this_method": false, "net_moment_μB_per_formula_unit": 6.0, "dimensions_of_bonding": 3, "is_polar": false, "nearest_neighbours_Å": {"Se–O": 1.61, "Eu–O": 2.28, "Rb–O": 2.99}, "neighbours": {"Rb": "10 O (2 at 2.99, 4 at 3.04 and 4 at 3.47 Å)", "Eu": "6 O (2 at 2.28 and 4 at 2.33 Å) [EuO₆ octahedron, angles 84 to 96°]", "Se": "4 O (1 at 1.61, 1 at 1.65 and 2 at 1.66 Å) [SeO₄ tetrahedron, angles 107 to 114°]", "O1": "1 Se at 1.65 Å and 1 Eu at 2.28 Å", "O2": "1 Se at 1.61 Å and 3 Rb (1 at 2.99 and 2 at 3.47 Å)", "O3": "1 Se at 1.66 Å, 1 Eu at 2.33 Å and 1 Rb at 3.04 Å"}, "lowest_mixture_of_other_formulas": [{"formula": "Eu2(SeO4)3", "space_group": "R-3c", "share_of_atoms": 0.708, "formation_energy_eV_per_atom": -1.494, "structure_is_by_analogy": true}, {"formula": "Rb2SeO4", "space_group": "Pnma", "share_of_atoms": 0.292, "formation_energy_eV_per_atom": -1.547, "structure_is_from": "the Materials Project"}], "energy_above_that_mixture_meV_per_atom": -25}, "structure": {"cell": {"a": 8.916, "b": 5.832, "c": 8.615, "beta": 93.6}, "sites": [["Rb", "2a", 0, 0, 0], ["Eu", "2c", 0, 0, 0.5], ["Se", "4i", 0.3785, 0, 0.7194], ["O", "4i", 0.2498, 0, 0.5729], ["O", "4i", 0.3116, 0, 0.8893], ["O", "8j", 0.0165, 0.2695, 0.3025]], "relaxed_in": "r²SCAN", "before_relaxation": {"source": "a guess, made by putting other elements into another crystal's structure, and relaxing or resizing it with learned potentials", "space_group": "C2/m", "cell": {"a": 9.19, "b": 5.752, "c": 8.699, "beta": 93.37}, "sites": [["Rb", "2a", 0, 0, 0], ["Eu", "2c", 0, 0, 0.5], ["Se", "4i", 0.371, 0, 0.7227], ["O", "4i", 0.2415, 0, 0.5819], ["O", "4i", 0.312, 0, 0.895], ["O", "8j", 0.0258, 0.2677, 0.3042]]}}, "notes_on_the_results": {"notes": ["The lowest orders that were compared lie within 1 meV per magnetic atom of each other, so in this method the crystal would order only below about 10 K, if at all, unless other pairs of spins couple more strongly.", "Through its 6 O, Eu shares corners with 6 Se. Through its 4 O, Se shares corners with 3 Eu. That count leaves out Rb.", "The formation energy is relative to bcc Rb, distorted bcc Eu (antiferromagnetic in r²SCAN), trigonal Se and O₂ molecules.", "Its Eu has a moment of about 6 μB, which marks it as trivalent, or nearly so. The real trivalent ion has no moment in its ground state, since its orbital moment, which is left out here, cancels its spin. r²SCAN also puts its one empty majority-spin 4f level at or just above the Fermi level, which closes any real gap or makes it far too narrow.", "The magnetic order is undecided, since the lowest states are too close to rank with confidence.", "The band gap is indirect, from the zone-boundary point k = (1, 0, −0.5) to the zone-boundary point k = (0, 0, 0.5). Both edges of the gap belong to the majority spin. The least direct gap within one spin lies at Γ. Here k is in the reciprocal axes of the conventional cell."]}, "run_times": {"relaxation_and_ground_state": ["The learned potential PET-OMat, first guess at the structure, which DFT may not use (12 atoms): 8 s on 4 vCPUs (AMD EPYC).", "r²SCAN single point, 4 runs (12 atoms, spin-polarised): from 13 s (64 k-points, light settings) to 17 s (48 k-points, light settings) on 4 vCPUs (Intel Xeon), summing to 62 s.", "r²SCAN single point, 9 runs (spin-polarised): from 7 s (24 atoms, 24 k-points, light settings) to 30 s (24 atoms, 98 k-points) on 16 vCPUs, summing to 2.1 min.", "r²SCAN relaxation (12 atoms, 96 k-points, spin-polarised, 8 steps): 19 s on 16 vCPUs (AMD EPYC).", "r²SCAN single point with band energies, 2 runs (12 atoms, 196 k-points, spin-polarised): 14 s (bands at 37 k-points) and 19 s (bands at 163 k-points) on 16 vCPUs (AMD EPYC).", "Together these used 52 vCPU-minutes."]}}